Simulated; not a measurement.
{"formula": "ZrTiSi2Se2", "space_group": "P4mm", "property": "band gap", "method": {"name": "HSE06, without phonons or spin–orbit coupling", "program": "dft", "known_error": "In our tests HSE06 closed several narrow gaps, of up to 0.3 eV, and an optical one of 0.75 eV. A zero can also be false where the real crystal has a lower symmetry."}, "notes": ["The calculation keeps the crystal's symmetry, so it could miss a gap that needs orbitals or charges to order, or atoms to pair."], "values": {"band_gap_eV": 0.0}, "structure": {"cell": {"a": 3.509, "c": 8.828}, "sites": [["Zr", "1a", 0, 0, 0], ["Ti", "1b", 0.5, 0.5, 0.5248], ["Si", "2c", 0.5, 0, 0.7525], ["Se", "1a", 0, 0, 0.4101], ["Se", "1b", 0.5, 0.5, 0.1283]], "relaxed_in": "r²SCAN", "starting_structure": "a calculated one from the Open Quantum Materials Database"}, "ground_state": {"method": "r²SCAN", "program": "dft", "energy_above_hull_meV_per_atom": 13, "band_gap_eV": 0.0, "magnetic_order": "none"}, "notes_on_the_results": {"notes": ["The valence and conduction bands overlap, by at least 0.22 eV."]}, "run_times": {"this_property": ["HSE06 single point with band energies (6 atoms, 128 k-points, bands at 10 k-points): 19 s on 16 vCPUs (AMD EPYC).", "HSE06 single point (6 atoms, 128 k-points): 12 s on 16 vCPUs (AMD EPYC).", "Together these used 8.3 vCPU-minutes."]}}